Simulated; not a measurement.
{"formula": "Sc2GeSe", "space_group": "Pmmn", "property": "optical response and colour of a metal", "method": {"name": "r²SCAN", "program": "dft", "known_error": "In our tests on 21 metals, its reflectance near 633 nm missed the measured one by 4 percentage points in the median, but by 19 to 28 in copper, TiN and AuAl₂, and in an earlier test by 38 in VN."}, "notes": ["The spectrum is that of independent particles, without local fields or spin–orbit coupling. The free electrons' damping isn't calculated, but taken as 0.1 eV. The transitions between bands are smeared by 0.1 eV, and their lifetimes, which would smooth peaks and dips, are left out.", "A reflectance is a flat surface's at normal incidence, and the colour is that of its mirror reflection in daylight. They and ε are means over polarisations. The film is free-standing and has that mean ε, and the sunlight is AM1.5G. The sphere is far smaller than the wavelength, and a value for a range is a mean over photon energy.", "The lowest plasmon is taken as the first energy at which ε₁ rises through zero with an ε₂ under 2, or under 5 if that zero is sharp. The strongest peak of energy loss can lie far higher. Over 8 eV ε₁ often grazes zero, so the plasmon can be many eV wide, and another zero could have counted. Its energy hasn't been tested against measurement."], "caution": "The crystal's structure or ground state is in some doubt; see the notes after the results.", "values": {"unscreened_plasma_energy_of_free_electrons_eV": 2.16, "least_unscreened_plasma_energy_over_polarisations_eV": 1.93, "polarisation_of_plasmon_and_onset": "along a", "lowest_plasmon_eV": 17.52, "interband_onset_eV": null, "reflectance_percent": {"450 nm": 42, "550 nm": 41, "633 nm": 42, "650 nm": 43}, "permittivity_at_633_nm": {"ε1": 5.7, "ε2": 14}, "interband_ε2": {"0.5 eV": 12, "0.75 eV": 18, "1 eV": 17, "1.25 eV": 17, "1.5 eV": 17, "2 eV": 14, "3 eV": 11, "5 eV": 7.0}, "colour_CIELAB": {"L*": 71, "a*": 0, "b*": 0, "C*": 0}, "sunlight_absorbed_by_an_opaque_piece_percent": 56, "daylight_through_a_10_nm_film_percent": 33, "width_of_hyperbolic_range_eV": 0.0, "absorption_of_a_small_sphere_in_water_um2_per_um3": {"400 to 700 nm": 15, "700 to 1350 nm": 5.6}, "mean_interband_ε2_from_800_to_2500_nm": 17}, "structure": {"origin_choice": 2, "cell": {"a": 3.866, "b": 5.493, "c": 7.861}, "sites": [["Sc", "2a", 0.25, 0.25, 0.1189], ["Sc", "2a", 0.25, 0.25, 0.6398], ["Ge", "2b", 0.25, 0.75, 0.1255], ["Se", "2b", 0.25, 0.75, 0.619]], "relaxed_in": "r²SCAN", "starting_structure": "a calculated one from the Alexandria database"}, "ground_state": {"method": "r²SCAN", "program": "dft", "energy_above_hull_meV_per_atom": 8, "magnetic_order": "none"}, "notes_on_the_results": {"notes": ["The free electrons' plasma energy is 2.16 eV (2.3 along a, 2.3 along b and 1.9 along c). The plasmon is given for light polarised along a, where the crystal conducts best. That polarisation's ε₁ first rises through zero at 0.42 eV, but with an ε₂ of 26 that is too damped to count as a plasmon. The lowest zero that is sharp, or has little loss, is the plasmon at 17.52 eV.", "Up to 8 eV, the mean ε₂ of the transitions between bands has a local peak of 18 at 0.8 eV. For light polarised along a, the ε₂ of the transitions between bands is already over 1 at 0.3 eV, the lowest energy that is looked at, so no onset is given. A clear window, in which it stays under 1 just above the plasmon, is looked for only where the plasmon lies under 5 eV.", "At 633 nm, depending on the polarisation, it reflects 42% along a, 40% along b and 45% along c, a contrast of 4 points by the unrounded values.", "The absorption of a small sphere of it in water has no strong, clear peak between 0.5 and 5 eV, but rises to 47 μm² per μm³ by 5 eV. The sphere's plasmon needs ε₁ near −3.5 and a small ε₂.", "From 5.63 eV to 6.33 eV, ε₁ is negative for one polarisation and positive for another, and that is the widest of several such stretches. But to count as hyperbolic it has to be larger in size than ε₂ in both, and no such range is 0.05 eV wide. Within that stretch it comes nearest at 5.79 eV, where ε is −1.3 + 7.7i along a, 1.1 + 7.9i along b and 1.1 + 6.7i along c.", "The remaining notes are on the crystal's structure and ground state.", "Another structure of this formula, one from Alexandria in space group R-3m, lies 7 meV per atom below the crystal."]}, "run_times": {"this_property": ["r²SCAN single point with independent-particle optics (8 atoms, 336 k-points, 68 empty bands): 35 min on 4 vCPUs (AMD EPYC)."]}}